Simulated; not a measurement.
{"formula": "Sc(NH3)Br3", "space_group": "P-1", "property": "lattice thermal conductivity", "of": {"temperature_K": 300}, "method": {"name": "the phonons' Boltzmann equation with three-phonon, four-phonon and isotope scattering, and wave-like tunnelling between branches, on forces from r²SCAN+rVV10", "program": "The DFT code, phono3py 4.13 and FourPhonon 1.3, with our own scripts for the force constants", "known_error": "In our tests near 300 K, some in PBEsol, crystals that were too anharmonic for this method or had imaginary modes came out at 0.3 to 4 times the measured value."}, "notes": ["An element's sites are numbered in the order in which the structure lists them.", "Wavevectors q are in the reciprocal axes of the conventional cell.", "The remaining notes are on the crystal's structure and ground state.", "The gap in r²SCAN+rVV10 is typically 20 to 30% too narrow, by our tests."], "caution": "Some of these results are doubtful; see the notes after them.", "structure": {"cell": {"a": 7.326, "b": 9.465, "c": 9.513, "alpha": 73.16, "beta": 77.44, "gamma": 79.06}, "sites": [["Sc", "2i", 0.0772, 0.1958, 0.4417], ["Sc", "2i", 0.4002, 0.3083, 0.0535], ["N", "2i", 0.2627, 0.2912, 0.5396], ["N", "2i", 0.3142, 0.794, 0.0412], ["H", "2i", 0.2057, 0.7702, 0.0044], ["H", "2i", 0.2331, 0.2671, 0.6535], ["H", "2i", 0.2498, 0.405, 0.5028], ["H", "2i", 0.2863, 0.7586, 0.1551], ["H", "2i", 0.3012, 0.9078, 0.0158], ["H", "2i", 0.4026, 0.254, 0.5135], ["Br", "2i", 0.0853, 0.4276, 0.2049], ["Br", "2i", 0.0973, 0.9586, 0.6728], ["Br", "2i", 0.2295, 0.6797, 0.4334], ["Br", "2i", 0.2245, 0.1845, 0.928], ["Br", "2i", 0.4051, 0.0799, 0.2937], ["Br", "2i", 0.4108, 0.5487, 0.8262]], "relaxed_in": "r²SCAN+rVV10", "starting_structure": "a measured one from the Crystallography Open Database"}, "values": {"conductivity_W_per_m_K": null}, "ground_state": {"method": "r²SCAN+rVV10", "program": "dft", "energy_above_hull_meV_per_atom": 0, "magnetic_order": "none"}, "notes_on_the_results": {"notes": ["The conductivity isn't settled, since the calculation gives its phonons a mean width of 88.7% of their frequencies, counting none as over 100%, which is too wide for the method, whose limit is 8%. That width may be the method's error, since the crystal has stiff bonds, with phonons up to 3493 cm⁻¹, and where such bonds swing, as in a molecular ion, this method can overstate four-phonon scattering. Without four-phonon scattering, whose calculated rates are unsure once they are so high, the mean width would be 4.7%. The fitted force constants give no imaginary phonon.", "Much of the heat would pass by tunnelling between modes, which this method overestimates in a crystal of weakly bound layers, chains or molecules. The solution itself came to 1.38 W/(m K), as a mean over directions. That and the figures below may be far off, and count as no values. In our tests, crystals that were too anharmonic mostly came out at 0.4 to 0.9 times their measured conductivities, but CuI at 4 times. The force constants were fitted to the forces in 142 randomly displaced supercells, with Born charges found by perturbation theory with r²SCAN.", "By direction, the solution came to 1.50 W/(m K) along a, 1.26 along b and 1.30 along c, and its principal values are 1.19, 1.42 and 1.55. The lowest lies 31° from b. The lowest isn't settled, since much of it is tunnelling between modes, which this method overestimates across weakly bound layers or chains. The middle principal value, 1.42, may be too high, since 99% of it is tunnelling between modes, which this method overestimates across weakly bound chains or molecules.", "The heat capacity is 1.47 MJ/(m³ K). In displacements as large as classical thermal motion's, the cubic forces are 19% of the harmonic ones. The strongest bonds set that figure, which says little of a loosely held atom. Over all the modes, most of which carry little heat, the phonons' widths are on average 88.7% of their frequencies, and would be 4.7% without four-phonon scattering. Four-phonon collisions make 93% of the scattering of those that carry the heat.", "Half of the heat is carried by phonons below 26 cm⁻¹, and nine tenths below 254, in a spectrum that reaches 3493 and whose widest gap runs from 1628 to 3338. Half is carried by free paths of over 0.23 nm, in modes that hold 1.3% of the heat capacity. Half is carried by phonons that are faster than 1.2 km/s, and half by those that live longer than 0.18 ps. These medians follow whichever modes still carry the heat, so more scattering can raise them.", "By frequency, in steps of 50 cm⁻¹ from zero, the shares of the heat are 74, 13, 0, 0, 2 and 9%, with 1% above 300. By branch, counted from the lowest at each wavevector, the first 6 carry 29, 16, 13, 5, 4 and 2%, and the other 90 together 32%.", "These are the 8 modes with the largest shares of the heat on this mesh of 175 wavevectors, each with its number of equivalent wavevectors, its frequency, speed and lifetime, and their joint share: branch 3 at q = (1/7, 0, 0), ×2, 19 cm⁻¹, 2.7 km/s, 0.46 ps, 3.5%; branch 1 at q = (1/7, 0, 0), ×2, 6 cm⁻¹, 1.3 km/s, 1.9 ps, 3.2%; branch 1 at q = (0, 1/5, 0), ×2, 8 cm⁻¹, 1.4 km/s, 1.3 ps, 3.1%; branch 1 at q = (1/7, 0, 1/5), ×2, 7 cm⁻¹, 0.99 km/s, 2.9 ps, 3.0%; branch 2 at q = (0, 0, 1/5), ×2, 12 cm⁻¹, 1.4 km/s, 1.2 ps, 2.9%; branch 1 at q = (1/7, 1/5, 1/5), ×2, 17 cm⁻¹, 1.6 km/s, 0.58 ps, 1.8%; branch 1 at q = (0, 0, 1/5), ×2, 7 cm⁻¹, 1.2 km/s, 0.95 ps, 1.7%; branch 2 at q = (1/7, 0, 0), ×2, 11 cm⁻¹, 1.9 km/s, 0.42 ps, 1.6%. The modes nearest Γ also stand for the longer waves that the mesh misses, so their shares, and those of the lowest frequencies, depend on the mesh. The four-phonon rates are sampled at random, so the lifetime and share of a mode that is scattered mostly that way can be far off.", "It would be 32% higher without four-phonon scattering, the same with one isotope of each element, and the same by relaxation times, which treat every collision as resisting the flow. Tunnelling between modes gives 99% of it, or 1.4 W/(m K), which is left out of the shares of the heat above. In grains of 100 nm, whose walls scatter every phonon, it is 1.38 W/(m K), or 100% as much. That includes 1.4 W/(m K) of tunnelling, which was calculated again with the walls' scattering added to the modes' widths. Of the heat in those grains, tunnelling aside, half is carried below 26 cm⁻¹ and nine tenths below 254, and the lowest three branches carry 57%. Tunnelling isn't calculated again for the mean values without four-phonon scattering and with one isotope of each element, but is held at 1.4 W/(m K).", "By the fitted force constants, the lowest optical mode at Γ is 24 cm⁻¹, with 86% of its kinetic energy on Br (31% on Br5 and 23% on Br3); and the lowest mode of the waves that double the cell, at q = (0, 0, 1/2), is 16 cm⁻¹, with 80% of its kinetic energy on Br (23% on Br6 and 16% on Br4) and 12% on Sc (10% on Sc2). Under 40 cm⁻¹ the fit can be off by tens of cm⁻¹, and can hide a weak instability. A mode can be low because its atoms are heavy, so these shares needn't show which atom is held most loosely.", "At 300 K its phonons are strongly damped. Heat then also shifts their frequencies, which is left out, and can change the value by a third or more. The widths and the four-phonon share may be too high, and the conductivity too low, since the crystal has stiff bonds, with phonons up to 3493 cm⁻¹, and where such bonds swing, as in a molecular ion, this method can overstate four-phonon scattering. Hydrogen's zero-point motion is large, and its effect on the force constants is left out. In our test, r²SCAN gave LiH 1.5 times its measured conductivity, and NaH 3 times a pressed pellet's.", "In its harmonic spectrum, by frozen waves, a mode at Γ or on the zone's boundary is too soft, beside the calculation's noise, to be sure of its frequency or that it's real."]}, "run_times": {"this_property": ["Drawing of randomly displaced supercells: 9 s on 4 vCPUs (Intel Xeon).", "r²SCAN+rVV10 single point, 146 runs: from 7 s (96 atoms, 2 k-points) to 50 s (160 atoms, 4 k-points) on 16 vCPUs, summing to 41 min.", "r²SCAN DFPT permittivity and Born charges with their ground state (32 atoms, 18 k-points, further k-points of its own for the field's response): 40 s on 16 vCPUs (Intel Xeon).", "phono3py and FourPhonon, phonon Boltzmann transport with three-phonon scattering and randomly sampled four-phonon processes, after a fit of force constants to given forces (32 atoms, 175 three-phonon q-points): 31 min on 32 vCPUs (Intel Xeon).", "Together these used 28 vCPU-hours."]}}